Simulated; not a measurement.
{"formula": "Sc", "space_group": "P6_3/mmc", "property": "relaxed structure and ground state", "method": {"name": "RPBE", "program": "dft", "in_general": "The crystal is relaxed with density functional theory in a plane-wave PAW code, using RPBE, a GGA functional, with spin. DFT starts from a learned potential's guess (PET-MAD or PET-OMat) where that lies near the starting structure, and from the starting structure too where the guess goes far. A few collinear magnetic orders are tried wherever a moment survives, and the relaxation keeps the starting symmetry unless such an order lowers it. All this is at 0 K, for perfectly ordered crystals, without zero-point energy, spin–orbit coupling, a Hubbard U or long-range dispersion forces."}, "caution": "Some of these results are doubtful; see the notes after them.", "structure": {"cell": {"a": 3.341, "c": 5.315}, "sites": [["Sc", "2c", "1/3", "2/3", 0.25]], "relaxed_in": "RPBE", "starting_structure": "a measured one from the Crystallography Open Database", "before_relaxation": {"space_group": "P6_3/mmc", "cell": {"a": 3.309, "c": 5.268}, "sites": [["Sc", "2c", "1/3", "2/3", 0.25]]}}, "values": {"volume_Å3_per_atom": 25.69, "density_g_per_cm3": 2.91, "formation_energy_eV_per_atom": 0.0, "band_gap_eV": 0.0, "magnetic_order": "ferromagnetic", "net_spin_moment_μB_per_formula_unit": 0.47, "largest_atomic_spin_moment_μB": 0.31}, "measured": ["Measured at an unlisted temperature: a = 3.309 Å and c = 5.268 Å (Saw et al., Physical Review B, 1983; COD 9011704). The relaxed volume is 2.9% larger."], "notes_on_the_results": {"notes": ["Relaxed Sc: space group P6_3/mmc, 2 atoms in the primitive cell, 25.69 Å³ per atom, 2.91 g/cm³", "Neighbours: Sc has 12 Sc (6 at 3.28 and 6 at 3.34 Å) [anticuboctahedron].", "Formation energy: 0.000 eV per atom, from hcp Sc (space group P6_3/mmc, ferromagnetic in RPBE, unlike the real metal).", "Magnetism: undecided, since the lowest states are too close to rank with confidence. One has no moments, and the results here are for another, which is ferromagnetic, with a net moment of 0.47 μB per formula unit (μ₀M = 0.215 T). The moments within atomic spheres, whose radii are about 0.4 of each atom's shortest bond and so grow with it, are Sc 0.31 μB. DFT often gives a metal weak moments that the real one lacks, so these may not be real.", "This is the lowest state found from seven collinear starts. On the structure relaxed from parallel spins, rougher runs with fewer k-points give the states these energies in meV per Sc, by the share of Sc–Sc pairs that are opposed: parallel, 0; half at 3.28 Å (0.2 μB on Sc), +5.5; no moments, +6.2. With each relaxed and with the full k-points, the best other state lies 3.8 meV per Sc higher.", "Band gap (RPBE): none, so it is a metal. The density of states at the Fermi level, averaged over about 0.1 eV, is 1.64 per eV per atom. Its spin polarisation is 22%, in favour of the minority spin."]}, "run_times": {"this_calculation": ["RPBE single point, 9 runs: from 1 s (2 atoms, 245 k-points, spin-polarised) to 17 s (4 atoms, 784 k-points, spin-polarised, light settings) on 4 vCPUs, summing to 63 s.", "RPBE relaxation, 7 runs: from 5 s (2 atoms, 2,250 k-points, 4 steps) to 51 s (2 atoms, 5,200 k-points, spin-polarised, 4 steps) on 4 vCPUs, summing to 2.4 min.", "RPBE single point with band energies (2 atoms, 5,200 k-points, bands at 326 k-points, spin-polarised): 9 s on 4 vCPUs (AMD EPYC).", "Together these used 14 vCPU-minutes."]}}